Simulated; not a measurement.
{"formula": "Cs2I4O11", "space_group": "P2_1/c", "property": "point defect", "of": {"defect": "Sr on Cs's site", "site": ["Cs", "4e", 0.37, 0.2474, 0.4288]}, "method": {"name": "HSE06 supercell at one k-point, with the atoms held where r²SCAN left them after a search in PBEsol, and corrected for its size", "program": "VASP 6.6.1, with our DFT code for the band gap and the permittivities, and pydefect 0.10.1 for the correction"}, "notes": ["Charges from +1 to −1 were calculated, in a supercell of 136 atoms whose images lie 14.8 Å apart. There, at one mean-value k-point, away from Γ, VASP relaxed twelve defect structures with PBEsol, and then, with r²SCAN, the best at each charge that the defect held. A relaxation stops, often at its first step in the second functional, once it is predicted to gain under 4 meV more in the first or 8 meV in the second, and that gain is counted. One that runs out of steps may have up to 50 meV left. The size correction (after Kumagai and Oba) uses a static permittivity of 9 to 34 by axis. Of two sites it is on the one that is lowest at a charge of +1, by 0.09 eV in PBEsol. Its other charges were started only there, and on another site its levels may differ.", "This Sr has its usual valence at a charge of +1, so at −1 the last electrons may be trapped on the host's atoms beside it. Only the nearest neighbours are listed, so longer bonds may be left out.", "The remaining notes are on the crystal's structure and ground state.", "The gap in r²SCAN is typically 20 to 30% too narrow, by our tests."], "caution": "Some of these results are doubtful; see the notes after them.", "structure": {"cell": {"a": 12.818, "b": 7.474, "c": 16.241, "beta": 121.85}, "sites": [["Cs", "4e", 0.1247, 0.2459, 0.0606], ["Cs", "4e", 0.37, 0.2474, 0.4288], ["I", "4e", 0.009, 0.5166, 0.2343], ["I", "4e", 0.2324, 0.7207, 0.731], ["I", "4e", 0.27, 0.7232, 0.4953], ["I", "4e", 0.4929, 0.037, 0.738], ["O", "4e", 0.0613, 0.7455, 0.7202], ["O", "4e", 0.0776, 0.5317, 0.8936], ["O", "4e", 0.1074, 0.1147, 0.2501], ["O", "4e", 0.1583, 0.6781, 0.6033], ["O", "4e", 0.1635, 0.548, 0.4208], ["O", "4e", 0.2371, 0.5387, 0.2347], ["O", "4e", 0.3286, 0.7066, 0.9201], ["O", "4e", 0.3867, 0.1142, 0.2433], ["O", "4e", 0.3975, 0.0349, 0.6078], ["O", "4e", 0.3979, 0.5791, 0.5774], ["O", "4e", 0.4109, 0.7452, 0.7521]], "relaxed_in": "r²SCAN", "starting_structure": "a measured one from the Crystallography Open Database"}, "values": {"host_band_gap_eV": 4.33, "stable_charges": [1, -1], "transition_levels": [{"charges": "+1/-1", "above_valence_band_eV": 2.63, "below_conduction_band_eV": 1.7}]}, "ground_state": {"method": "r²SCAN", "program": "our DFT code", "energy_above_hull_meV_per_atom": 0, "magnetic_order": "none"}, "notes_on_the_results": {"notes": ["VASP then ran HSE06 on three of the defect's structures and on the perfect cell, with the atoms held. Those are the states that were stable in r²SCAN or might become so, and the hybrid hasn't tested any other charge. The valence-band top is the perfect cell's highest level, moved by r²SCAN's step from its k-point to the true top, and the gap of 4.3 eV is HSE06's by our DFT code. These values leave out spin–orbit coupling, which narrows the ground state's gap by 0.07 eV.", "As the Fermi level rises through the gap, the defect's charge goes from +1 to −1. (+1/−1) lies 2.63 eV above the valence-band top and 1.70 eV below the conduction-band bottom. It takes more than one electron at once (negative U), and there the charge 0 lies 0.49 eV higher.", "Counting from the valence-band top, the study from r²SCAN's energies, in the same gap, has (+1/−1) at 2.66 eV.", "At a charge of +1, it has 6 O at 2.54 to 2.82 Å, where Cs had 9 O at 3.17 to 3.45 Å (of which 4 O are now 3.46 to 4.52 Å away), and lies 1.1 Å off the site. At a charge of −1, it has 7 O at 2.60 to 3.37 Å, where Cs had 9 O at 3.17 to 3.45 Å (of which 3 O are now 3.50 to 3.93 Å away), and lies 0.5 Å off the site, and one O atom has moved 1.7 Å towards the defect's site.", "HSE06 often makes so wide a gap too narrow, by a few tenths of an eV or, in the widest, by over 2 eV, so levels may lie further from one edge or both than is given, and one just inside the true gap may be missed."], "on_the_method": {"known_error": "Twenty donors' levels were 0.13 eV from measured ones on average, but the eight deeper than 0.1 eV were 0.3 off and the worst 1.2."}}, "run_times": {"this_property": ["Our DFT code, r²SCAN single point (68 atoms, 12 k-points): 31 s on 16 vCPUs (Intel Xeon).", "Our DFT code, HSE06 single point with band energies (68 atoms, 4 k-points, bands at 2 k-points): 6.9 min on 32 vCPUs (Intel Xeon).", "Our DFT code, r²SCAN single point with band energies (68 atoms, 16 k-points, bands at 4 k-points): 35 s on 16 vCPUs (Intel Xeon).", "Our DFT code, r²SCAN DFPT Γ-point phonons, permittivity and Born charges with their ground state (68 atoms, 12 k-points, further k-points of its own for the field's response): 17 min on 16 vCPUs (Intel Xeon).", "pydefect, finite-size charge corrections, 13 runs: 2 to 3 s each on 4 vCPUs (AMD EPYC), summing to 29 s.", "Its runs, timed or not, include those on the perfect crystal, and the semilocal search for the defect's structures."]}}